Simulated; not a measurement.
{"material": "Rh(001) on IrO₂(100) (rutile structure)", "family": "metal films on metallic oxides", "design": {"metal": "Rh(001)", "substrate": "IrO2(100)"}, "interface": "Rh(001) on IrO₂(100) (rutile structure)", "metal_structure": "fcc", "model": "A clean film on a clean face, at 0 K. It is strained to a common cell with at least six of its atoms to a layer, and never to a smaller one or a multiple of that, even where the two lattices match, so it usually meets the face at many different sites. The work of adhesion is the work to part them, or twice the metal's surface energy if that is less. The contact angle follows from it by the Young–Dupré equation.", "method": "r²SCAN+rVV10 with PAW at 450 eV, in the DFT code. The learned potential PET-MAD searched for the face's reconstruction and the film's placing, and DFT relaxed the lowest that it found, with the ceramic's lower half held and the film's outer layers rigid. There is no dipole correction. Each material's crystal and surface energy, and an insulator's band edges, were calculated once beforehand, and aren't among this design's timed runs.", "check_against_measurements": {"summary": "No measurement of wetting was found for these crystals, so the values are unchecked. On insulating oxides and halides, the same method's changes were 0.73 J/m² off, against 0.84 for predicting none.", "properties": {}}, "known_limit": "There is no Hubbard U, and no spin unless the metal is a magnet, so the oxide's metal ions at the cut face may be poorly described.", "work_of_adhesion_J_per_m2": 3.4, "work_to_part_J_per_m2": 3.4, "work_to_part_before_sides_relax_J_per_m2": 4.21, "work_to_part_by_PET_MAD_J_per_m2": 2.53, "contact_angle_degrees": 84, "metal_surface_energy_J_per_m2": 3.08, "ceramic_surface_energy_mean_of_both_faces_J_per_m2": 2.69, "first_layer_above_highest_ceramic_atom_angstrom": 1.56, "first_layer_to_nearest_ceramic_atom": {"Rh–O": {"least_angstrom": 1.92, "mean_angstrom": 2.33}, "Rh–Ir": {"least_angstrom": 2.52, "mean_angstrom": 2.78}}, "in_the_top_angstrom_of_a_cell_of_the_bare_face": "1 O and 1 Ir", "area_angstrom2": 42.4, "film_principal_strains": [0.0222, -0.0367], "angle_as_laid_between_film_shortest_in_plane_bond_and_face_shortest_repeat_degrees": 35.3, "k_mesh": [5, 3, 1], "crystals": ["IrO₂ is indexed in P42/mnm, with a = 4.473 Å, c = 3.159 Å, as DFT relaxed it. It started from the Crystallography Open Database's entry 2101854, which PET-MAD relaxed first."], "structure_relaxed_by_PET_MAD": {"cell_angstrom": [[-4.473, 3.159, 0.0], [-4.473, -6.318, 0.0], [0.0, 0.0, 26.813]], "elements": ["O", "O", "O", "Ir", "Ir", "Ir", "O", "O", "O", "O", "O", "O", "Ir", "Ir", "Ir", "O", "O", "O", "O", "O", "O", "Ir", "Ir", "Ir", "O", "O", "O", "O", "O", "O", "Ir", "Ir", "Ir", "O", "O", "O", "Rh", "Rh", "Rh", "Rh", "Rh", "Rh", "Rh", "Rh", "Rh", "Rh", "Rh", "Rh", "Rh", "Rh", "Rh", "Rh", "Rh", "Rh", "Rh", "Rh", "Rh", "Rh", "Rh", "Rh"], "positions_angstrom": [[-7.423, -3.162, 5.5], [-2.95, -0.003, 5.5], [-2.95, -3.162, 5.5], [-6.742, -1.583, 6.424], [-2.269, 1.576, 6.424], [-2.269, -1.583, 6.424], [-5.797, -3.162, 7.242], [-1.324, -0.002, 7.242], [-5.797, -0.002, 7.242], [-3.548, -4.739, 7.863], [-3.548, 1.579, 7.863], [-3.548, -1.58, 7.863], [-4.473, -3.16, 8.658], [-4.473, 3.159, 8.658], [-4.473, -0.0, 8.658], [-5.329, -1.58, 9.526], [-5.329, -4.739, 9.526], [-5.329, 1.58, 9.526], [-7.605, -3.16, 10.098], [-3.132, -0.001, 10.095], [-3.126, -3.158, 10.093], [-6.695, -1.578, 10.933], [-2.226, 1.575, 10.938], [-2.218, -1.572, 10.929], [-5.749, -3.165, 11.668], [-1.278, -0.007, 11.7], [-5.754, 0.011, 11.699], [-3.493, -4.743, 12.448], [-3.495, 1.568, 12.457], [-3.523, -1.578, 12.415], [-4.462, -3.158, 13.21], [0.047, -0.012, 13.249], [-4.46, -0.028, 13.23], [-5.535, -1.584, 13.832], [-5.471, -4.744, 13.843], [-5.509, 1.634, 14.031], [-3.832, -3.02, 15.586], [-2.69, -0.745, 15.244], [-5.504, -5.0, 15.754], [-6.119, -1.429, 15.681], [-4.663, 0.773, 15.652], [-7.768, -3.352, 15.49], [-5.786, -3.2, 17.555], [-4.252, -1.098, 17.474], [-2.842, 1.024, 17.516], [-3.541, -4.794, 17.511], [-2.058, -2.675, 17.503], [-0.601, -0.563, 17.498], [-3.924, -2.944, 19.419], [-2.433, -0.838, 19.419], [-5.415, -5.05, 19.419], [-6.16, -1.365, 19.419], [-4.669, 0.742, 19.419], [-7.651, -3.471, 19.419], [-5.788, -3.207, 21.313], [-4.296, -1.101, 21.313], [-2.806, 1.005, 21.313], [-3.551, -4.787, 21.313], [-2.06, -2.681, 21.313], [-0.569, -0.575, 21.313]]}, "structure_relaxed_by_DFT": {"cell_angstrom": [[-4.473, 3.159, 0.0], [-4.473, -6.318, 0.0], [0.0, 0.0, 26.813]], "elements": ["O", "O", "O", "Ir", "Ir", "Ir", "O", "O", "O", "O", "O", "O", "Ir", "Ir", "Ir", "O", "O", "O", "O", "O", "O", "Ir", "Ir", "Ir", "O", "O", "O", "O", "O", "O", "Ir", "Ir", "Ir", "O", "O", "O", "Rh", "Rh", "Rh", "Rh", "Rh", "Rh", "Rh", "Rh", "Rh", "Rh", "Rh", "Rh", "Rh", "Rh", "Rh", "Rh", "Rh", "Rh", "Rh", "Rh", "Rh", "Rh", "Rh", "Rh"], "positions_angstrom": [[-7.423, -3.162, 5.5], [-2.95, -0.003, 5.5], [-2.95, -3.162, 5.5], [-6.742, -1.583, 6.424], [-2.269, 1.576, 6.424], [-2.269, -1.583, 6.424], [-5.797, -3.162, 7.242], [-1.324, -0.002, 7.242], [-5.797, -0.002, 7.242], [-3.548, -4.739, 7.863], [-3.548, 1.579, 7.863], [-3.548, -1.58, 7.863], [-4.473, -3.16, 8.658], [-4.473, 3.159, 8.658], [-4.473, -0.0, 8.658], [-5.329, -1.58, 9.526], [-5.329, -4.739, 9.526], [-5.329, 1.58, 9.526], [-7.596, -3.16, 10.099], [-3.121, 0.004, 10.096], [-3.114, -3.155, 10.093], [-6.692, -1.579, 10.926], [-2.226, 1.579, 10.934], [-2.208, -1.57, 10.914], [-5.753, -3.162, 11.656], [-1.278, -0.002, 11.683], [-5.751, 0.012, 11.681], [-3.464, -4.737, 12.423], [-3.478, 1.581, 12.44], [-3.493, -1.572, 12.379], [-4.424, -3.156, 13.156], [0.07, 0.007, 13.222], [-4.427, -0.03, 13.178], [-5.521, -1.592, 13.746], [-5.496, -4.722, 13.758], [-5.495, 1.633, 13.97], [-3.83, -3.006, 15.598], [-2.625, -0.766, 15.212], [-5.45, -5.032, 15.655], [-6.123, -1.416, 15.592], [-4.63, 0.762, 15.589], [-7.698, -3.41, 15.539], [-5.76, -3.22, 17.494], [-4.262, -1.094, 17.426], [-2.8, 1.001, 17.471], [-3.511, -4.802, 17.472], [-2.043, -2.683, 17.467], [-0.57, -0.58, 17.46], [-3.901, -2.953, 19.367], [-2.41, -0.847, 19.367], [-5.392, -5.059, 19.367], [-6.137, -1.373, 19.367], [-4.646, 0.733, 19.367], [-7.628, -3.48, 19.367], [-5.764, -3.216, 21.261], [-4.273, -1.11, 21.261], [-2.782, 0.996, 21.261], [-3.528, -4.796, 21.261], [-2.037, -2.69, 21.261], [-0.546, -0.584, 21.261]]}, "run_times": ["search of a film's placings with PET-MAD (60 atoms): 59 s on 16 vCPUs (AMD EPYC).", "r²SCAN+rVV10 relaxation of a slab, 5 runs (24 to 60 atoms): 28 to 226 s each on 16 vCPUs (AMD EPYC, Intel Xeon)."]}